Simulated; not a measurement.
{"formula": "CaAgAu2Ga", "space_group": "I-4m2", "property": "orbital make-up of the electronic states", "method": {"name": "r²SCAN, with Löwdin's projections of the states", "program": "our DFT code", "known_error": "In our tests on 61 crystals, our DFT code and VASP agreed within 0.05 eV on a centre and 1 point on a share nine times in ten, but another choice of orbitals often changes a share by 10 to 60% of itself, and typically moves a centre by 0.1 eV, or by 0.3 for an early metal's d and 0.7 for a metal's p."}, "notes": ["Our DFT code projects the states on free atoms' orbitals, made orthogonal by Löwdin's method, and our own script averages over energy, so counts and shares are approximate.", "A shell's centre is the mean energy of the middle 80% of its filled states, over all its element's atoms, and its marks are the means around their 10% and 90% points. Its count includes its share of the bonds, so a formally empty shell has one too.", "Energies are from the Fermi level, and states are counted down to −12 eV, or −17 for Ga 4s and Ga 4p. A shell may have gaps between its marks, so its centre is a mean and needn't be a level. Weight in a distant band can pull a mark far out, and the centre too.", "Densities of states are of both spins, and are converged to about 5%, except beside narrow peaks and in dips. Those at the Fermi level are averaged over about 0.1 eV, so beside a steep edge they take in its tail.", "The rest of the states lies in shells that aren't named, such as most elements' outer s, or in no orbital, as between the atoms. Most metals' empty p shells aren't projected on, so their neighbours' counts and shares take in part of that weight.", "The empty d shell of Ca is projected on for the shares, and not for the counts.", "The d shell of Ca is wide enough to take in part of the neighbours' states, so its weight at the Fermi level can be too high.", "These states are calculated without spin–orbit coupling, which would split Au 5d."], "values": {"filled_shells": {"Ag 4d": {"electrons_per_atom": 9.8, "centre_eV": -4.98, "lower_mark_eV": -6.2, "upper_mark_eV": -3.3}, "Au 5d": {"electrons_per_atom": 9.7, "centre_eV": -4.81, "lower_mark_eV": -6.1, "upper_mark_eV": -3.4}, "Ga 4s": {"electrons_per_atom": 1.6, "centre_eV": -6.09, "lower_mark_eV": -8.7, "upper_mark_eV": -1.3}, "Ga 4p": {"electrons_per_atom": 2.5, "centre_eV": -3.29, "lower_mark_eV": -6.4, "upper_mark_eV": -0.4}}, "states_at_the_fermi_level_per_eV_per_atom": 0.34, "mean_states_per_eV_per_atom_in_ranges_from_the_fermi_level": {"−1.5 to 0 eV": 0.32, "−0.3 to 0 eV": 0.32, "0 to 0.3 eV": 0.36, "0 to 1.5 eV": 0.41}, "shares_at_the_fermi_level_percent": {"Ga 4p": 34, "Ca 3d": 18, "Au 5d": 8, "Ga 4s": 6, "Ag 4d": 3, "the rest": 31}, "states_at_the_fermi_level_per_eV_per_atom_of_its_element": {"Ca 3d": 0.3, "Ag 4d": 0.051, "Au 5d": 0.07, "Ga 4s": 0.1, "Ga 4p": 0.58}}, "structure": {"cell": {"a": 4.031, "c": 12.863}, "sites": [["Ca", "2a", 0, 0, 0], ["Ag", "2c", 0, 0.5, 0.25], ["Au", "4e", 0, 0, 0.3948], ["Ga", "2d", 0, 0.5, 0.75]], "relaxed_in": "r²SCAN", "starting_structure": "a calculated one from the Alexandria database"}, "ground_state": {"method": "r²SCAN", "program": "our DFT code", "energy_above_hull_meV_per_atom": 79, "magnetic_order": "none"}, "notes_on_the_results": {"notes": ["Within 1.5 eV of the Fermi level the density of states, per eV and atom and averaged over about 0.1 eV, is highest (0.48) at +0.40 eV. Within 1.5 eV of the Fermi level it is lowest (0.12) at −1.45 eV."]}, "run_times": {"this_property": ["Our DFT code, r²SCAN single point with density of states, 2 runs (5 atoms, 9×9×9 k-mesh, 17×17×17 k-mesh for the density of states): 19 to 21 s each on 16 vCPUs (AMD EPYC).", "Of these, the runs added for the analysis of the shells (methods run: r²SCAN) used 5.6 vCPU-minutes.", "Of these, the runs added for the analysis of the Fermi level (methods run: r²SCAN) used 5.1 vCPU-minutes.", "A calculation may also rest on runs that weren't added for it."]}}